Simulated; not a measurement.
{"formula": "La2ZnGa3Al4", "space_group": "P-4m2", "property": "plasma frequency and Fermi velocity", "method": {"name": "r²SCAN", "program": "The DFT code and BoltzTraP2 26.3.1", "known_error": "In our tests on 28 metals, its plasma frequencies missed the measured ones by 13% in the median and were mostly too high, most of all in the magnets Fe and FeSn, at 1.7 and 2.6 times the measured."}, "notes": ["BoltzTraP2 interpolated the bands from 1650 irreducible k-points. The sums over the Fermi surface are at 300 K, without spin–orbit coupling. The plasma frequency is Drude's, unscreened. All electrons are taken to have one mean free path λ, which isn't calculated. Correlations that make electrons heavier are left out."], "values": {"plasma_frequency_eV": 4.16, "rms_fermi_velocity_1e5_m_per_s": 6.2, "resistivity_times_mean_free_path_1e-16_ohm_m2": 19.1, "lowest_plasma_frequency_eV": 3.55, "highest_plasma_frequency_eV": 4.43, "resistivity_times_mean_free_path_along_best_axis_1e-16_ohm_m2": 17.7, "resistivity_times_mean_free_path_along_worst_axis_1e-16_ohm_m2": 22.6}, "structure": {"cell": {"a": 4.382, "c": 10.583}, "sites": [["La", "2g", 0, 0.5, 0.2433], ["Zn", "1a", 0, 0, 0], ["Ga", "1b", 0.5, 0.5, 0], ["Ga", "2g", 0, 0.5, 0.6351], ["Al", "1c", 0.5, 0.5, 0.5], ["Al", "1d", 0, 0, 0.5], ["Al", "2g", 0, 0.5, 0.873]], "relaxed_in": "r²SCAN", "starting_structure": "a calculated one from the Alexandria database"}, "ground_state": {"method": "r²SCAN", "program": "dft", "energy_above_hull_meV_per_atom": 26, "magnetic_order": "none"}, "notes_on_the_results": {"notes": ["The plasma frequency is 4.43 eV in the ab plane and 3.55 along c, with a root mean square of 4.16. On their own k-mesh, these sums have 0.35 states per eV and atom at the Fermi level.", "The resistivity times λ is 17.7 × 10⁻¹⁶ Ω m² in the ab plane and 22.6 along c, with a harmonic mean of 19.1."]}, "run_times": {"this_property": ["r²SCAN single point with band energies (10 atoms, 256 k-points, bands at 50 k-points): 24 s on 4 vCPUs (AMD EPYC).", "r²SCAN single point with band energies, 8 runs (10 atoms, 256 k-points): from 10 s (bands at 105 k-points) to 51 s (bands at 1,650 k-points) on 16 vCPUs (AMD EPYC), summing to 3.0 min.", "BoltzTraP2, band interpolation and Boltzmann transport, 5 runs (10 atoms): from 3 s (4 bands, 50 irreducible k-points) to 19 s (5 bands, 1,650 irreducible k-points) on 4 vCPUs (AMD EPYC), summing to 37 s.", "Together these used 52 vCPU-minutes."]}}